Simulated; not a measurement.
{"series": "Core levels after adsorption of SiMe3(NEt2) on hydroxylated crystalline oxides", "what_changes": "the oxide", "about": "These values are gathered from the members' own records, and the series may have further members that aren't given here. A pair of members is compared in the methods that have both. The methods disagree on it if two put it in opposite orders, each by more than any stated margin, and it's otherwise too close to tell if one is within that margin. Signs are counted likewise. A percentage is null where the mean size is within the margin. Agreement between methods doesn't show that they're right.", "quantities": [{"quantity": "Si 2p3/2 binding energy from the clean face's vacuum level, in eV", "methods_and_checks": ["Plane-wave PAW DFT in VASP 6.6.1, as the difference of total energies with and without a core hole, corrected on a surface for the hole's periodic images. Each functional takes the same structure, which r²SCAN+rVV10 in our DFT code relaxed, mostly from a learned potential's proposal. Each element's binding energies are tied to one measured line, so the functionals' agreement on their size shows little, and it's their changes between members that test them. The runs have a frozen core, and on our test molecules r²SCAN's 2p shifts of Al, Si, P and S were on average 6 to 7% larger than all-electron PySCF's, by up to 0.6 eV, and some metals' were off by as large a share or more. A small shift whose initial- and final-state parts nearly cancel can be off by a larger one. A member with unlike atoms of an element gives the sort that its note names. Unless the quantity names an element, that atom can be of another element from one member to the next, as the one that binds comes first. Outside metals each face has its own zero, its vacuum level, so a change of binding energy between faces includes that of their potentials, and spectra wouldn't show it as it stands. Members can differ in their site and coverage, and their own records have the known errors."], "members": [{"member": "hydroxylated α-Al₂O₃(0001), with 15.3 bridging OH per nm²", "note": "2p3/2 of Si in SiMe3(NEt2) (which has no bond to the surface), bonded to N and 3 C; its sort is unchecked against measurements", "r²SCAN": 105.15, "HSE06": 105.17, "PBEsol": 105.12}, {"member": "α-cristobalite SiO₂(101) with 4.9 single silanols per nm²", "note": "2p3/2 of Si in SiMe3(NEt2) (which has no bond to the surface), bonded to N and 3 C; its sort is unchecked against measurements", "r²SCAN": 105.95, "HSE06": 105.97, "PBEsol": 105.91}], "agreement": {"margin": 0.1, "all methods": {"on_each_member's_sign": {"agree": 2, "disagree": 0}, "on_each_pair's_order": {"agree": 1, "disagree": 0}}, "HSE06 against r²SCAN": {"on_each_member's_sign": {"agree": 2, "disagree": 0}, "on_each_pair's_order": {"agree": 1, "disagree": 0}, "mean_difference": 0.02, "mean_absolute_difference_as_percent_of_the_mean_size": 0.0, "mean_absolute_difference_in_changes_between_members_as_percent_of_their_mean_size": 0.0}, "PBEsol against r²SCAN": {"on_each_member's_sign": {"agree": 2, "disagree": 0}, "on_each_pair's_order": {"agree": 1, "disagree": 0}, "mean_difference": -0.035, "mean_absolute_difference_as_percent_of_the_mean_size": 0.0, "mean_absolute_difference_in_changes_between_members_as_percent_of_their_mean_size": 1.3}}}, {"quantity": "shift from free SiMe3(NEt2)'s Si bonded to N and 3 C, in eV", "methods_and_checks": ["Plane-wave PAW DFT in VASP 6.6.1, as the difference of total energies with and without a core hole, corrected on a surface for the hole's periodic images. Each functional takes the same structure, which r²SCAN+rVV10 in our DFT code relaxed, mostly from a learned potential's proposal. Each element's binding energies are tied to one measured line, so the functionals' agreement on their size shows little, and it's their changes between members that test them. The runs have a frozen core, and on our test molecules r²SCAN's 2p shifts of Al, Si, P and S were on average 6 to 7% larger than all-electron PySCF's, by up to 0.6 eV, and some metals' were off by as large a share or more. A small shift whose initial- and final-state parts nearly cancel can be off by a larger one. A member with unlike atoms of an element gives the sort that its note names. Unless the quantity names an element, that atom can be of another element from one member to the next, as the one that binds comes first. Outside metals each face has its own zero, its vacuum level, so a change of binding energy between faces includes that of their potentials, and spectra wouldn't show it as it stands. Members can differ in their site and coverage, and their own records have the known errors."], "members": [{"member": "hydroxylated α-Al₂O₃(0001), with 15.3 bridging OH per nm²", "note": "2p3/2 of Si in SiMe3(NEt2) (which has no bond to the surface), bonded to N and 3 C; counted from free SiMe3(NEt2)'s Si bonded to N and 3 C; its sort is unchecked against measurements", "r²SCAN": -0.61, "HSE06": -0.61, "PBEsol": -0.63}, {"member": "α-cristobalite SiO₂(101) with 4.9 single silanols per nm²", "note": "2p3/2 of Si in SiMe3(NEt2) (which has no bond to the surface), bonded to N and 3 C; counted from free SiMe3(NEt2)'s Si bonded to N and 3 C; its sort is unchecked against measurements", "r²SCAN": 0.19, "HSE06": 0.18, "PBEsol": 0.15}], "agreement": {"margin": 0.1, "all methods": {"on_each_member's_sign": {"agree": 2, "disagree": 0}, "on_each_pair's_order": {"agree": 1, "disagree": 0}}, "HSE06 against r²SCAN": {"on_each_member's_sign": {"agree": 2, "disagree": 0}, "on_each_pair's_order": {"agree": 1, "disagree": 0}, "mean_difference": -0.005, "mean_absolute_difference_as_percent_of_the_mean_size": 1.3, "mean_absolute_difference_in_changes_between_members_as_percent_of_their_mean_size": 1.3}, "PBEsol against r²SCAN": {"on_each_member's_sign": {"agree": 2, "disagree": 0}, "on_each_pair's_order": {"agree": 1, "disagree": 0}, "mean_difference": -0.03, "mean_absolute_difference_as_percent_of_the_mean_size": 7.5, "mean_absolute_difference_in_changes_between_members_as_percent_of_their_mean_size": 2.5}}}, {"quantity": "N 1s binding energy from the clean face's vacuum level, in eV", "methods_and_checks": ["Plane-wave PAW DFT in VASP 6.6.1, as the difference of total energies with and without a core hole, corrected on a surface for the hole's periodic images. Each functional takes the same structure, which r²SCAN+rVV10 in our DFT code relaxed, mostly from a learned potential's proposal. Each element's binding energies are tied to one measured line, so the functionals' agreement on their size shows little, and it's their changes between members that test them. The runs have a frozen core, and on our test molecules r²SCAN's 2p shifts of Al, Si, P and S were on average 6 to 7% larger than all-electron PySCF's, by up to 0.6 eV, and some metals' were off by as large a share or more. A small shift whose initial- and final-state parts nearly cancel can be off by a larger one. A member with unlike atoms of an element gives the sort that its note names. Unless the quantity names an element, that atom can be of another element from one member to the next, as the one that binds comes first. Outside metals each face has its own zero, its vacuum level, so a change of binding energy between faces includes that of their potentials, and spectra wouldn't show it as it stands. Members can differ in their site and coverage, and their own records have the known errors."], "members": [{"member": "hydroxylated α-Al₂O₃(0001), with 15.3 bridging OH per nm²", "note": "1s of N in SiMe3(NEt2) (which has no bond to the surface), bonded to 2 C and Si; its sort is unchecked against measurements", "r²SCAN": 402.82, "HSE06": 402.87, "PBEsol": 402.96}, {"member": "α-cristobalite SiO₂(101) with 4.9 single silanols per nm²", "note": "1s of N in SiMe3(NEt2) (which has no bond to the surface), bonded to 2 C and Si; its sort is unchecked against measurements", "r²SCAN": 403.97, "HSE06": 404.02, "PBEsol": 404.11}], "agreement": {"margin": 0.1, "all methods": {"on_each_member's_sign": {"agree": 2, "disagree": 0}, "on_each_pair's_order": {"agree": 1, "disagree": 0}}, "HSE06 against r²SCAN": {"on_each_member's_sign": {"agree": 2, "disagree": 0}, "on_each_pair's_order": {"agree": 1, "disagree": 0}, "mean_difference": 0.05, "mean_absolute_difference_as_percent_of_the_mean_size": 0.0, "mean_absolute_difference_in_changes_between_members_as_percent_of_their_mean_size": 0.0}, "PBEsol against r²SCAN": {"on_each_member's_sign": {"agree": 2, "disagree": 0}, "on_each_pair's_order": {"agree": 1, "disagree": 0}, "mean_difference": 0.14, "mean_absolute_difference_as_percent_of_the_mean_size": 0.0, "mean_absolute_difference_in_changes_between_members_as_percent_of_their_mean_size": 0.0}}}, {"quantity": "shift from free SiMe3(NEt2)'s N bonded to 2 C and Si, in eV", "methods_and_checks": ["Plane-wave PAW DFT in VASP 6.6.1, as the difference of total energies with and without a core hole, corrected on a surface for the hole's periodic images. Each functional takes the same structure, which r²SCAN+rVV10 in our DFT code relaxed, mostly from a learned potential's proposal. Each element's binding energies are tied to one measured line, so the functionals' agreement on their size shows little, and it's their changes between members that test them. The runs have a frozen core, and on our test molecules r²SCAN's 2p shifts of Al, Si, P and S were on average 6 to 7% larger than all-electron PySCF's, by up to 0.6 eV, and some metals' were off by as large a share or more. A small shift whose initial- and final-state parts nearly cancel can be off by a larger one. A member with unlike atoms of an element gives the sort that its note names. Unless the quantity names an element, that atom can be of another element from one member to the next, as the one that binds comes first. Outside metals each face has its own zero, its vacuum level, so a change of binding energy between faces includes that of their potentials, and spectra wouldn't show it as it stands. Members can differ in their site and coverage, and their own records have the known errors."], "members": [{"member": "hydroxylated α-Al₂O₃(0001), with 15.3 bridging OH per nm²", "note": "1s of N in SiMe3(NEt2) (which has no bond to the surface), bonded to 2 C and Si; counted from free SiMe3(NEt2)'s N bonded to 2 C and Si; its sort is unchecked against measurements", "r²SCAN": -0.56, "HSE06": -0.57, "PBEsol": -0.58}, {"member": "α-cristobalite SiO₂(101) with 4.9 single silanols per nm²", "note": "1s of N in SiMe3(NEt2) (which has no bond to the surface), bonded to 2 C and Si; counted from free SiMe3(NEt2)'s N bonded to 2 C and Si; its sort is unchecked against measurements", "r²SCAN": 0.59, "HSE06": 0.59, "PBEsol": 0.56}], "agreement": {"margin": 0.1, "all methods": {"on_each_member's_sign": {"agree": 2, "disagree": 0}, "on_each_pair's_order": {"agree": 1, "disagree": 0}}, "HSE06 against r²SCAN": {"on_each_member's_sign": {"agree": 2, "disagree": 0}, "on_each_pair's_order": {"agree": 1, "disagree": 0}, "mean_difference": -0.005, "mean_absolute_difference_as_percent_of_the_mean_size": 0.9, "mean_absolute_difference_in_changes_between_members_as_percent_of_their_mean_size": 0.9}, "PBEsol against r²SCAN": {"on_each_member's_sign": {"agree": 2, "disagree": 0}, "on_each_pair's_order": {"agree": 1, "disagree": 0}, "mean_difference": -0.025, "mean_absolute_difference_as_percent_of_the_mean_size": 4.3, "mean_absolute_difference_in_changes_between_members_as_percent_of_their_mean_size": 0.9}}}, {"quantity": "C 1s binding energy from the clean face's vacuum level, in eV", "methods_and_checks": ["Plane-wave PAW DFT in VASP 6.6.1, as the difference of total energies with and without a core hole, corrected on a surface for the hole's periodic images. Each functional takes the same structure, which r²SCAN+rVV10 in our DFT code relaxed, mostly from a learned potential's proposal. Each element's binding energies are tied to one measured line, so the functionals' agreement on their size shows little, and it's their changes between members that test them. The runs have a frozen core, and on our test molecules r²SCAN's 2p shifts of Al, Si, P and S were on average 6 to 7% larger than all-electron PySCF's, by up to 0.6 eV, and some metals' were off by as large a share or more. A small shift whose initial- and final-state parts nearly cancel can be off by a larger one. A member with unlike atoms of an element gives the sort that its note names. Unless the quantity names an element, that atom can be of another element from one member to the next, as the one that binds comes first. Outside metals each face has its own zero, its vacuum level, so a change of binding energy between faces includes that of their potentials, and spectra wouldn't show it as it stands. Members can differ in their site and coverage, and their own records have the known errors."], "members": [{"member": "hydroxylated α-Al₂O₃(0001), with 15.3 bridging OH per nm²", "note": "1s of C in SiMe3(NEt2) (which has no bond to the surface), bonded to 2 H, N and C; its sort is unchecked against measurements", "r²SCAN": 290.03, "HSE06": 290.06, "PBEsol": 290.02}, {"member": "α-cristobalite SiO₂(101) with 4.9 single silanols per nm²", "note": "1s of C in SiMe3(NEt2) (which has no bond to the surface), bonded to 3 H and Si; its sort is unchecked against measurements", "r²SCAN": 289.48, "HSE06": 289.5, "PBEsol": 289.49}]}, {"quantity": "shift from free SiMe3(NEt2)'s C bonded to 2 H, N and C, in eV", "methods_and_checks": ["Plane-wave PAW DFT in VASP 6.6.1, as the difference of total energies with and without a core hole, corrected on a surface for the hole's periodic images. Each functional takes the same structure, which r²SCAN+rVV10 in our DFT code relaxed, mostly from a learned potential's proposal. Each element's binding energies are tied to one measured line, so the functionals' agreement on their size shows little, and it's their changes between members that test them. The runs have a frozen core, and on our test molecules r²SCAN's 2p shifts of Al, Si, P and S were on average 6 to 7% larger than all-electron PySCF's, by up to 0.6 eV, and some metals' were off by as large a share or more. A small shift whose initial- and final-state parts nearly cancel can be off by a larger one. A member with unlike atoms of an element gives the sort that its note names. Unless the quantity names an element, that atom can be of another element from one member to the next, as the one that binds comes first. Outside metals each face has its own zero, its vacuum level, so a change of binding energy between faces includes that of their potentials, and spectra wouldn't show it as it stands. Members can differ in their site and coverage, and their own records have the known errors."], "members": [{"member": "hydroxylated α-Al₂O₃(0001), with 15.3 bridging OH per nm²", "note": "1s of C in SiMe3(NEt2) (which has no bond to the surface), bonded to 2 H, N and C; counted from free SiMe3(NEt2)'s C bonded to 2 H, N and C; its sort is unchecked against measurements", "r²SCAN": -1.1, "HSE06": -1.09, "PBEsol": -1.13}, {"member": "α-cristobalite SiO₂(101) with 4.9 single silanols per nm²", "note": "1s of C in SiMe3(NEt2) (which has no bond to the surface), bonded to 2 H, N and C; counted from free SiMe3(NEt2)'s C bonded to 2 H, N and C; its sort is unchecked against measurements", "r²SCAN": -0.04, "HSE06": -0.04, "PBEsol": -0.09}], "agreement": {"margin": 0.1, "all methods": {"on_each_member's_sign": {"agree": 1, "disagree": 0, "too_close_to_tell": 1}, "on_each_pair's_order": {"agree": 1, "disagree": 0}}, "HSE06 against r²SCAN": {"on_each_member's_sign": {"agree": 1, "disagree": 0, "too_close_to_tell": 1}, "on_each_pair's_order": {"agree": 1, "disagree": 0}, "mean_difference": 0.005, "mean_absolute_difference_as_percent_of_the_mean_size": 0.9, "mean_absolute_difference_in_changes_between_members_as_percent_of_their_mean_size": 0.9}, "PBEsol against r²SCAN": {"on_each_member's_sign": {"agree": 1, "disagree": 0, "too_close_to_tell": 1}, "on_each_pair's_order": {"agree": 1, "disagree": 0}, "mean_difference": -0.04, "mean_absolute_difference_as_percent_of_the_mean_size": 7.0, "mean_absolute_difference_in_changes_between_members_as_percent_of_their_mean_size": 1.9}}}, {"quantity": "shift from free SiMe3(NEt2)'s C bonded to 3 H and Si, in eV", "methods_and_checks": ["Plane-wave PAW DFT in VASP 6.6.1, as the difference of total energies with and without a core hole, corrected on a surface for the hole's periodic images. Each functional takes the same structure, which r²SCAN+rVV10 in our DFT code relaxed, mostly from a learned potential's proposal. Each element's binding energies are tied to one measured line, so the functionals' agreement on their size shows little, and it's their changes between members that test them. The runs have a frozen core, and on our test molecules r²SCAN's 2p shifts of Al, Si, P and S were on average 6 to 7% larger than all-electron PySCF's, by up to 0.6 eV, and some metals' were off by as large a share or more. A small shift whose initial- and final-state parts nearly cancel can be off by a larger one. A member with unlike atoms of an element gives the sort that its note names. Unless the quantity names an element, that atom can be of another element from one member to the next, as the one that binds comes first. Outside metals each face has its own zero, its vacuum level, so a change of binding energy between faces includes that of their potentials, and spectra wouldn't show it as it stands. Members can differ in their site and coverage, and their own records have the known errors."], "members": [{"member": "hydroxylated α-Al₂O₃(0001), with 15.3 bridging OH per nm²", "note": "1s of C in SiMe3(NEt2) (which has no bond to the surface), bonded to 3 H and Si; counted from free SiMe3(NEt2)'s C bonded to 3 H and Si; its sort is unchecked against measurements", "r²SCAN": -0.6, "HSE06": -0.6, "PBEsol": -0.64}, {"member": "α-cristobalite SiO₂(101) with 4.9 single silanols per nm²", "note": "1s of C in SiMe3(NEt2) (which has no bond to the surface), bonded to 3 H and Si; counted from free SiMe3(NEt2)'s C bonded to 3 H and Si; its sort is unchecked against measurements", "r²SCAN": -0.09, "HSE06": -0.09, "PBEsol": -0.15}], "agreement": {"margin": 0.1, "all methods": {"on_each_member's_sign": {"agree": 1, "disagree": 0, "too_close_to_tell": 1}, "on_each_pair's_order": {"agree": 1, "disagree": 0}}, "HSE06 against r²SCAN": {"on_each_member's_sign": {"agree": 1, "disagree": 0, "too_close_to_tell": 1}, "on_each_pair's_order": {"agree": 1, "disagree": 0}, "mean_difference": 0.0, "mean_absolute_difference_as_percent_of_the_mean_size": 0.0, "mean_absolute_difference_in_changes_between_members_as_percent_of_their_mean_size": 0.0}, "PBEsol against r²SCAN": {"on_each_member's_sign": {"agree": 1, "disagree": 0, "too_close_to_tell": 1}, "on_each_pair's_order": {"agree": 1, "disagree": 0}, "mean_difference": -0.05, "mean_absolute_difference_as_percent_of_the_mean_size": 14.5, "mean_absolute_difference_in_changes_between_members_as_percent_of_their_mean_size": 3.9}}}, {"quantity": "shift from free SiMe3(NEt2)'s C bonded to 3 H and C, in eV", "methods_and_checks": ["Plane-wave PAW DFT in VASP 6.6.1, as the difference of total energies with and without a core hole, corrected on a surface for the hole's periodic images. Each functional takes the same structure, which r²SCAN+rVV10 in our DFT code relaxed, mostly from a learned potential's proposal. Each element's binding energies are tied to one measured line, so the functionals' agreement on their size shows little, and it's their changes between members that test them. The runs have a frozen core, and on our test molecules r²SCAN's 2p shifts of Al, Si, P and S were on average 6 to 7% larger than all-electron PySCF's, by up to 0.6 eV, and some metals' were off by as large a share or more. A small shift whose initial- and final-state parts nearly cancel can be off by a larger one. A member with unlike atoms of an element gives the sort that its note names. Unless the quantity names an element, that atom can be of another element from one member to the next, as the one that binds comes first. Outside metals each face has its own zero, its vacuum level, so a change of binding energy between faces includes that of their potentials, and spectra wouldn't show it as it stands. Members can differ in their site and coverage, and their own records have the known errors."], "members": [{"member": "hydroxylated α-Al₂O₃(0001), with 15.3 bridging OH per nm²", "note": "1s of C in SiMe3(NEt2) (which has no bond to the surface), bonded to 3 H and C; counted from free SiMe3(NEt2)'s C bonded to 3 H and C; its sort is unchecked against measurements", "r²SCAN": -0.61, "HSE06": -0.61, "PBEsol": -0.65}, {"member": "α-cristobalite SiO₂(101) with 4.9 single silanols per nm²", "note": "1s of C in SiMe3(NEt2) (which has no bond to the surface), bonded to 3 H and C; counted from free SiMe3(NEt2)'s C bonded to 3 H and C; its sort is unchecked against measurements", "r²SCAN": -0.02, "HSE06": -0.03, "PBEsol": -0.07}], "agreement": {"margin": 0.1, "all methods": {"on_each_member's_sign": {"agree": 1, "disagree": 0, "too_close_to_tell": 1}, "on_each_pair's_order": {"agree": 1, "disagree": 0}}, "HSE06 against r²SCAN": {"on_each_member's_sign": {"agree": 1, "disagree": 0, "too_close_to_tell": 1}, "on_each_pair's_order": {"agree": 1, "disagree": 0}, "mean_difference": -0.005, "mean_absolute_difference_as_percent_of_the_mean_size": 1.6, "mean_absolute_difference_in_changes_between_members_as_percent_of_their_mean_size": 1.7}, "PBEsol against r²SCAN": {"on_each_member's_sign": {"agree": 1, "disagree": 0, "too_close_to_tell": 1}, "on_each_pair's_order": {"agree": 1, "disagree": 0}, "mean_difference": -0.045, "mean_absolute_difference_as_percent_of_the_mean_size": 14.3, "mean_absolute_difference_in_changes_between_members_as_percent_of_their_mean_size": 1.7}}}]}